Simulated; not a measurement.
{"formula": "Ag3TaSe4", "space_group": "P-43m", "property": "spin–orbit splittings at the band edges", "method": {"name": "r²SCAN with spin–orbit coupling", "program": "dft", "known_error": "In our tests on 11 semiconductors with no atom heavier than tellurium, r²SCAN's split-off energies were typically 5% under the measured ones (in Carrier and Wei, arXiv:cond-mat/0403409), while its gaps are usually too narrow, and its spin splittings have had only one test against measurement (Sakano et al., arXiv:1205.3005)."}, "notes": ["The bands, and so the gap, were made self-consistent with spin–orbit coupling, with no atom moved.", "The ground state's gap with the coupling is from another run, whose band edges were sought in another way.", "Coordinates of k are in the reciprocal axes of the conventional cell.", "The remaining notes are on the crystal's structure and ground state.", "r²SCAN+rVV10 puts Cu's and Ag's filled d levels too high, so such a compound's gap is typically 0.6 to 1.1 eV too narrow, and can close."], "structure": {"cell": {"a": 6.152}, "sites": [["Ag", "3c", 0, 0.5, 0.5], ["Ta", "1b", 0.5, 0.5, 0.5], ["Se", "4e", 0.2679, 0.2679, 0.2679]], "relaxed_in": "r²SCAN+rVV10", "starting_structure": "a calculated one, made by putting other elements into a structure from the Materials Project or the Crystallography Open Database and relaxing it with the learned potential PET-OMat"}, "values": {"r²SCAN_gap_without_the_coupling_eV": 1.9, "r²SCAN_gap_with_the_coupling_eV": 1.86, "valence_top_at": "R", "conduction_bottom_at": "near k = (0.5, 0.02, 0.02)", "valence_split_off_energy_eV": 0.063, "valence_spin_splitting_meV": 0, "conduction_spin_splitting_meV": 13, "conduction_spin_splitting_coefficient_α_eV_Å": 0.21}, "ground_state": {"method": "r²SCAN+rVV10", "program": "dft", "energy_above_hull_meV_per_atom": 11, "magnetic_order": "none"}, "notes_on_the_results": {"notes": ["Without the coupling, the valence edge at R is a threefold level. With it, the edge there is fourfold, counting spins, and a twofold level lies 63 meV lower, which is the split-off energy.", "Without the coupling, the conduction edge isn't a threefold level that lies clear of the other bands, so it gets no split-off energy.", "Spins at the valence edge: the band's two branches lie within 1 meV of each other. At R the level is fourfold, or nearly, so no one linear coefficient describes it.", "Spins at the conduction edge: the band's two branches lie 13 meV apart. The edge lies 0.030 Å⁻¹ from X, where time reversal makes them meet, and 2.7 meV lower than the band there. Near X they part by 2αk, with a linear coefficient α of 0.21 eV Å across [1 0 0] and next to nothing along it. The spins turn the opposite way to k as k goes round the point, in Dresselhaus's pattern. Their component along any one axis makes up at most 50% of their squared length, with each direction of k weighted by its splitting squared. The points that are equivalent to it, or nearly, have other axes, and over them all the share is 33%. Rashba's pattern makes up 0% of the spins' squared length, with the same weights."]}, "run_times": {"this_property": ["r²SCAN single point, 2 runs (8 atoms): 9 s (54 k-points) and 12 s (256 k-points) on 4 vCPUs (AMD EPYC).", "r²SCAN single point with band energies, 2 runs (8 atoms, 54 k-points): 12 s (bands at 19 k-points) and 12 s (bands at 15 k-points) on 4 vCPUs (AMD EPYC).", "r²SCAN+SOC single point with band energies (8 atoms, 54 k-points, with a search for the band edges over many further k-points): 27 s on 16 vCPUs (AMD EPYC).", "Together these used 10 vCPU-minutes."]}}